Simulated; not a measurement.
{"formula": "LiCoO2", "space_group": "R-3m", "property": "electronic permittivity and Born charges", "method": {"name": "HSE06 perturbation theory, with the ions held, on the structure from r²SCAN+U (U = 2.3 eV on Co)", "program": "dft", "known_error": "In our tests of HSE06 on 19 crystals without moments, the electronic permittivity was typically 2% from the measured one, and at worst 35% too low."}, "notes": ["The indices and the reflectance, at normal incidence, hold well below the gap and above the vibrations, and the polarisability is by Clausius and Mossotti's relation. A single permittivity is a mean over directions, and the single index and the reflectance follow from the mean electronic permittivity. The principal indices are listed lowest first, and the birefringence is their spread.", "Tensors have x along a and y in the plane of a and b, and a Born tensor is that of the atom at its site's listed position, with a row for each direction of the field.", "The structure's stability wasn't tested in HSE06.", "The remaining notes are on the crystal's structure and ground state.", "In a compound of low-spin Fe, Co or Ni without moments, the gap in r²SCAN+U can be too wide as well as too narrow."], "values": {"electronic_permittivity": 4.91, "refractive_index": 2.22, "principal_refractive_indices": [1.869, 2.371, 2.371], "birefringence": 0.502, "reflectance_below_the_gap": 0.143, "electronic_polarisability_Å3_per_formula_unit": 4.3, "electronic_permittivity_tensor": [[5.62, 0, 0], [0, 5.62, 0], [0, 0, 3.49]], "born_charges_e": [{"site": "Li", "mean": 1.32, "tensor": [[1.14, 0, 0], [0, 1.14, 0], [0, 0, 1.66]]}, {"site": "Co", "mean": 2.43, "tensor": [[3.1, 0, 0], [0, 3.1, 0], [0, 0, 1.1]]}, {"site": "O", "mean": -1.87, "tensor": [[-2.12, 0, 0], [0, -2.12, 0], [0, 0, -1.38]]}]}, "structure": {"cell": {"a": 2.807, "c": 14.002}, "sites": [["Li", "3a", 0, 0, 0], ["Co", "3b", 0, 0, 0.5], ["O", "6c", 0, 0, 0.2398]], "relaxed_in": "r²SCAN+U (U = 2.3 eV on Co)", "starting_structure": "a measured one from the Crystallography Open Database"}, "ground_state": {"method": "r²SCAN+U", "program": "dft", "energy_above_hull_meV_per_atom": 0, "magnetic_order": "none"}, "run_times": {"this_property": ["HSE06 single point (4 atoms, 196 k-points): 5 s on 16 vCPUs (AMD EPYC).", "HSE06 DFPT permittivity and Born charges with their ground state (4 atoms, 196 k-points, further k-points of its own for the field's response): 19 s on 16 vCPUs (AMD EPYC).", "Together these used 6.4 vCPU-minutes."]}}